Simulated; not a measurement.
{"formula": "Sr2LaPaP4", "space_group": "P2/m", "property": "refractive index and optical absorption", "method": {"name": "r²SCAN+rVV10 by independent particles, moved to HSE06's gap, without excitons, local fields, phonons or spin–orbit coupling", "program": "dft", "known_error": "In our tests on 54 crystals with direct gaps over 1.2 eV, it missed the refractive index measured below the gap by 3% on average, while Abbe numbers were about a quarter too high, and absorption near the edge was often only half the measured."}, "notes": ["The onsets share the error of HSE06's gap. In our three tests on gaps that end in an empty f level, HSE06 without spin–orbit coupling lay 0 to 1.1 eV above the measured optical gap.", "The remaining notes are on the crystal's structure and ground state.", "Few compounds of Pa have been made, so a missing competing phase is likelier than usual."], "caution": "The crystal's structure or ground state is in some doubt; see the notes after the results.", "structure": {"cell": {"a": 7.333, "b": 4.234, "c": 7.359, "beta": 109.23}, "sites": [["Sr", "1a", 0, 0, 0], ["Sr", "1e", 0.5, 0.5, 0], ["La", "1f", 0, 0.5, 0.5], ["Pa", "1g", 0.5, 0, 0.5], ["P", "2m", 0.2624, 0, 0.7228], ["P", "2n", 0.2766, 0.5, 0.2822]], "relaxed_in": "r²SCAN+rVV10", "starting_structure": "a calculated one from the Alexandria database"}, "values": {"refractive_index_at_long_wavelengths": 3.36, "electronic_permittivity": 11.3, "refractive_index_at_589_nm": 3.55, "refractive_index_at_589_nm_by_polarisation": {"along c": 3.17, "along b": 3.52, "perpendicular to the bc plane": 3.93}, "birefringence_at_long_wavelengths": 0.276, "birefringence_at_589_nm": 0.764, "abbe_number": null, "onset_of_direct_absorption_at_1_per_μm_eV": 1.0, "onset_above_band_gap_eV": 0.28, "onset_of_direct_absorption_at_10_per_μm_eV": 1.52, "direct_absorption_at_589_nm_per_μm": 33, "efficiency_of_an_ideal_solar_cell_0.5_μm_thick_by_direct_absorption_percent": 19.5}, "ground_state": {"method": "r²SCAN+rVV10", "program": "dft", "energy_above_hull_meV_per_atom": 17, "magnetic_order": "none"}, "notes_on_the_results": {"notes": ["Every transition is moved up by 0.19 eV, which makes the least direct gap 0.84 eV, as in HSE06. The band gap in HSE06 is 0.72 eV, and without phonons nothing is absorbed between the two.", "The transition across r²SCAN+rVV10's least direct gap, at Γ, is weak: its Kane energy 2|p|²/m is 0.33 eV, as a mean over polarisations. The first transition at that point whose mean Kane energy is 1 eV or more lies 1.78 eV higher.", "Some polarisation reaches 1 per μm at 0.89 eV, and at 1.41 eV all of them do, a spread of 0.52 eV. The first polarisation lies along b and the last at 8° from c, 90° apart.", "Up to 8 eV, the mean ε₂, smoothed by 0.1 eV, has peaks of 11 at 1.9 eV and 9.2 at 5.9 eV.", "Light of 589 nm lies above the direct gap, so the index there is the real part of a complex one, which we haven't tested and which can change fast with the wavelength. The mean index doesn't rise from 656 nm to 486, where it is 3.77 and 2.93, so it has no Abbe number.", "Sunlight (AM1.5G) offers 59.5 mA/cm² above the band gap of 0.72 eV, of which a film 500 nm thick on a mirror, with no reflection at its front, absorbs 48.3 by direct transitions. With only the radiative loss of a perfect absorber with that gap, a film's efficiency would be 19.5%.", "If p, d or f levels of Pa form a band edge, spin–orbit coupling mixes them, which can brighten a weak or forbidden transition, though not one that parity forbids, and can shrink the spread between polarisations. r²SCAN+rVV10 misplaces the f levels of La and Pa, so the transitions from or to them are unreliable.", "The remaining notes are on the crystal's structure and ground state.", "At its size, the gap in r²SCAN+rVV10 is typically 20 to 40% too narrow, by our tests, and can be under half the real one."]}, "run_times": {"this_property": ["HSE06 single point with band energies (8 atoms, 80 k-points, bands at 4 k-points): 62 s on 16 vCPUs (AMD EPYC).", "r²SCAN+rVV10 single point with independent-particle optics (8 atoms, 144 k-points, 72-point k-mesh for the optics, 106 bands, k·p interpolation between the k-points): 83 s on 4 vCPUs (Intel Xeon).", "r²SCAN+rVV10 single point with independent-particle optics (8 atoms, 144 k-points, 1 k-point for the optics, 47 empty bands): 53 s on 4 vCPUs (Intel Xeon).", "Together these used 26 vCPU-minutes."]}}